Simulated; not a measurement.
{"formula": "Ca3NbPd12", "space_group": "P4/mmm", "property": "optical response and colour of a metal", "method": {"name": "r²SCAN", "program": "dft", "known_error": "In our tests on 21 metals, its reflectance near 633 nm missed the measured one by 4 percentage points in the median, but by 19 to 28 in copper, TiN and AuAl₂, and in an earlier test by 38 in VN."}, "notes": ["The spectrum is that of independent particles, without local fields or spin–orbit coupling. The free electrons' damping isn't calculated, but taken as 0.1 eV. The transitions between bands are smeared by 0.1 eV, and their lifetimes, which would smooth peaks and dips, are left out.", "A reflectance is a flat surface's at normal incidence, and the colour is that of its mirror reflection in daylight. They and ε are means over polarisations. The film is free-standing and has that mean ε, and the sunlight is AM1.5G. The sphere is far smaller than the wavelength, and a value for a range is a mean over photon energy. The dip is the lowest clear local minimum from 390 to 750 nm, and its place is only rough.", "The lowest plasmon is taken as the first energy at which ε₁ rises through zero with an ε₂ under 2, or under 5 if that zero is sharp. The strongest peak of energy loss can lie far higher. Over 8 eV ε₁ often grazes zero, so the plasmon can be many eV wide, and another zero could have counted. Its energy hasn't been tested against measurement."], "structure": {"cell": {"a": 4.022, "c": 16.429}, "sites": [["Ca", "1a", 0, 0, 0], ["Ca", "2g", 0, 0, 0.2535], ["Nb", "1b", 0, 0, 0.5], ["Pd", "1c", 0.5, 0.5, 0], ["Pd", "1d", 0.5, 0.5, 0.5], ["Pd", "2h", 0.5, 0.5, 0.2578], ["Pd", "4i", 0, 0.5, 0.1285], ["Pd", "4i", 0, 0.5, 0.3873]], "relaxed_in": "r²SCAN", "starting_structure": "a calculated one from the Alexandria database"}, "values": {"unscreened_plasma_energy_of_free_electrons_eV": 3.12, "least_unscreened_plasma_energy_over_polarisations_eV": 3.05, "polarisation_of_plasmon_and_onset": "none, as they are those of the mean ε", "lowest_plasmon_eV": 8.95, "interband_onset_eV": null, "reflectance_percent": {"450 nm": 49, "550 nm": 53, "633 nm": 58, "650 nm": 57}, "permittivity_at_633_nm": {"ε1": -1.1, "ε2": 24}, "dip_in_reflectance": {"wavelength_nm": 420, "reflectance_percent": 48}, "interband_ε2": {"0.5 eV": 54, "0.75 eV": 33, "1 eV": 22, "1.25 eV": 29, "1.5 eV": 33, "2 eV": 23, "3 eV": 16, "5 eV": 6.9}, "plasmonic_quality_−ε1/ε2_at_633_nm": 0.05, "colour_CIELAB": {"L*": 78, "a*": 4, "b*": 5, "C*": 6}, "sunlight_absorbed_by_an_opaque_piece_percent": 44, "daylight_through_a_10_nm_film_percent": 24, "width_of_hyperbolic_range_eV": 0.0, "absorption_of_a_small_sphere_in_water_um2_per_um3": {"400 to 700 nm": 14, "700 to 1350 nm": 4.3}, "mean_interband_ε2_from_800_to_2500_nm": 33}, "ground_state": {"method": "r²SCAN", "program": "dft", "energy_above_hull_meV_per_atom": 34, "magnetic_order": "none"}, "notes_on_the_results": {"notes": ["The free electrons' plasma energy is 3.12 eV (3.0 across c and 3.3 along c). The mean ε₁ first rises through zero at 0.43 eV, but with an ε₂ of 53 that is too damped to count as a plasmon. The lowest zero that is sharp, or has little loss, is the plasmon at 8.95 eV.", "Up to 8 eV, the mean ε₂ of the transitions between bands has local peaks of 59 at 0.6 eV and 33 at 1.4 eV. It is already over 1 at 0.3 eV, the lowest energy that is looked at, so no onset is given. A clear window, in which it stays under 1 just above the plasmon, is looked for only where the plasmon lies under 5 eV.", "At 633 nm, by axis, ε is −2.2 + 26i across c and 1.1 + 22i along c. Depending on the polarisation, it reflects 59% across c and 54% along c, a contrast of 5 points.", "The absorption of a small sphere of it in water has no strong, clear peak between 0.5 and 5 eV, but rises to 77 μm² per μm³ by 5 eV. The sphere's plasmon needs ε₁ near −3.5 and a small ε₂.", "From 1.79 eV to 2.48 eV, ε₁ is negative for one polarisation and positive for another, and that is the widest of several such stretches. But to count as hyperbolic it has to be larger in size than ε₂ in both, and no such range is 0.05 eV wide. Within that stretch it comes nearest at 2.28 eV, where ε is −2.5 + 16i across c and 2.5 + 17i along c."]}, "run_times": {"this_property": ["r²SCAN single point with independent-particle optics (16 atoms, 256 k-points, 128-point k-mesh for the optics, 291 bands, k·p interpolation between the k-points): 4.1 min on 4 vCPUs (AMD EPYC)."]}}